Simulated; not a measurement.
{"material": "amorphous SiO₂/largely crystalline HfO₂ with an oxide layer of 75% Be and 25% Li", "family": "dipole layers between amorphous silica and largely crystalline hafnia", "design": {"dopant": "Li", "codopant": "Be", "share": 75}, "added_cations_1e14_per_cm2": {"Be": 5.44, "Li": 1.81}, "method": "Learned potentials made this structure. NEP89 quenched the two films, and PET-MAD relaxed them, and then, with every mass set to 25 u, melted the middle of the stack at 5000 K, held it at 3200 K for 4.5 ps, cooled it to 1400 K in 9 ps and then to 100 K, and relaxed it. r²SCAN at 500 eV (PAW, Γ point, dipole correction) then relaxed it for up to 12 steps, towards 0.12 eV/Å. Atoms tagged 0 stayed where the potentials put them, and those tagged 2 moved as one body. The undoped stacks' and crystalline oxides' values were calculated beforehand in the DFT code, with the same PAW files. A threshold shift is the vacuum step of a blank, which is the same stack with a layer of HfO₂, less this stack's.", "check_against_measurements": "This method missed its check: for six elements, differences between mean shifts were 0.32 V off, where 0.25 was allowed and predicting no change gives 0.44. That supports a large change's direction, and not its size. The other quantities are unchecked. No measured shift was compared for Be. No measured shift was compared for Li.", "limits": "There is no silicon channel, gate metal or fixed charge, and the layer was put at the interface by hand. The potentials have no explicit long-range electrostatics. PET-MAD's energies favour large dipoles more than r²SCAN's do, so it probably exaggerates differences between layers. The slab's free faces can set its gap. The melt's height is fixed by an assumed volume for each oxide, which the added thickness mostly repeats.", "note": "This is one small glass. Its step scatters from glass to glass by 0.6 to 1.2 V, depending on the layer, so only the mean of many is a prediction. A state's shares are as the DFT code divides it among the atoms, and another division would give other shares.", "zero_of_the_shifts": "The blank only adds HfO₂ to HfO₂, which should shift nothing, yet its vacuum step lies 0.26 ± 0.05 V from that of the stack with no layer, for an unknown cause. So the zero of these shifts is unsure by about that much, and those from the blank were mostly more negative than the measured ones. This layer's mean shift is negative from the blank and positive from the stack with no layer, so the calculation doesn't show which way it moves a threshold.", "threshold_shift_of_all_cells_V": {"mean": -0.21, "standard_error": 0.079, "cells": 128, "mean_from_the_stack_with_no_layer": 0.055}, "r2SCAN": {"vacuum_step_hafnia_less_silica_eV": -2.172, "slab_gap_eV": 3.881, "highest_filled_state_shares": {"O": 0.95, "Si": 0.0, "Hf": 0.03, "Be": 0.01, "Li": 0.0}, "lowest_empty_state_shares": {"O": 0.39, "Si": 0.0, "Hf": 0.6, "Be": 0.0, "Li": 0.0}, "threshold_shift_V": 0.744, "largest_force_left_eV_per_angstrom": 0.1, "dopants": {"Be": {"effective_coordination_number": 3.11, "oxygen_bond_angstrom": 1.586, "share_of_its_oxygens_on_Si": 0.5, "share_of_its_oxygens_on_Hf": 0.69}, "Li": {"effective_coordination_number": 3.02, "oxygen_bond_angstrom": 1.981, "share_of_its_oxygens_on_Si": 0.57, "share_of_its_oxygens_on_Hf": 0.43}}, "Si_O_Si_bridges": 38, "oxygens_on_one_Si": 20, "O_O_bonds": 0}, "structure_from_the_learned_potentials": {"cell_angstrom": [10.5, 10.5, 28.0], "elements": "O Si Si Si O O O Si O O O Si Si O Si O Si Si Si O Si O O Si O O O Si Si O O O O O Si O O Si O O Si O O O O Si O O Si O O O O Si O Si O O O Si Si O O Si O O O O O O O O O O O O O O O Hf O O O Hf O O O Hf O O Hf O Hf O O O O Hf O O O Hf O O Hf O O Hf Hf Hf O O O Hf O Hf O O O O O Hf Hf Hf Hf O O O Hf Hf O O Hf O O O Hf Hf Hf O Hf O O O O Be O O Li Be Be O Be Be O Li O Be O", "tags": "001111000001101110010001101001100011101001111100110101001111100011011110122121111112121212212111211222211221211221212212121221111222122211212221111111111111111", "positions_angstrom": [[3.377, 3.662, 6.128], [4.443, 4.417, 7.112], [7.135, 6.507, 9.294], [3.544, 0.39, 12.703], [7.804, 7.19, 14.808], [2.834, 2.584, 10.34], [4.053, 10.207, 8.577], [3.452, 9.07, 7.574], [10.32, 10.194, 5.942], [0.429, 7.787, 7.225], [9.6, 4.135, 7.439], [3.875, 8.121, 18.942], [5.067, 0.195, 9.834], [0.727, 4.237, 5.484], [4.264, 1.152, 15.636], [3.289, 9.401, 13.205], [9.572, 7.524, 10.77], [1.226, 7.245, 8.573], [0.24, 4.218, 8.558], [4.961, 9.246, 19.254], [5.361, 7.169, 7.056], [0.87, 9.965, 8.396], [9.397, 2.346, 5.451], [6.492, 7.198, 15.749], [0.543, 1.335, 10.343], [4.699, 8.564, 6.67], [7.953, 0.886, 11.648], [9.644, 3.925, 5.852], [10.428, 0.563, 9.072], [5.04, 1.486, 18.951], [9.03, 10.375, 9.487], [4.219, 6.012, 6.989], [7.773, 5.666, 8.084], [6.551, 6.678, 6.064], [1.577, 2.188, 11.225], [8.573, 4.545, 15.226], [10.168, 3.908, 9.994], [0.819, 9.331, 6.896], [1.076, 2.675, 14.594], [2.749, 7.837, 8.411], [1.814, 3.294, 6.331], [8.392, 7.411, 9.669], [2.095, 1.155, 12.393], [4.014, 10.085, 16.047], [5.726, 5.252, 13.128], [1.518, 3.89, 13.645], [6.019, 4.172, 6.719], [0.948, 5.666, 8.669], [8.042, 10.076, 10.722], [6.496, 9.907, 10.087], [9.992, 1.498, 7.818], [10.464, 7.776, 14.267], [1.41, 1.772, 5.92], [4.324, 3.018, 9.888], [2.364, 9.515, 6.446], [7.235, 5.285, 6.574], [3.107, 3.999, 13.623], [5.268, 1.766, 9.458], [0.48, 7.805, 9.962], [7.833, 2.121, 12.689], [6.227, 4.586, 11.737], [4.112, 3.984, 8.637], [5.928, 7.349, 8.584], [10.37, 1.303, 6.237], [6.652, 5.685, 10.601], [6.722, 1.775, 13.776], [1.483, 3.366, 7.929], [8.864, 8.851, 11.548], [4.355, 0.28, 11.315], [7.468, 3.546, 11.945], [4.959, 3.782, 11.136], [8.346, 4.826, 5.458], [1.922, 7.182, 15.874], [3.371, 5.254, 20.732], [10.37, 0.002, 20.729], [8.845, 1.456, 18.884], [6.869, 7.781, 20.541], [5.23, 3.937, 18.186], [3.105, 1.809, 16.641], [1.579, 5.574, 17.12], [4.654, 6.7, 18.648], [1.675, 1.309, 18.856], [6.406, 5.771, 16.598], [10.371, 3.78, 22.117], [1.453, 6.585, 18.848], [8.619, 2.486, 22.489], [10.489, 4.168, 16.92], [1.62, 1.116, 21.011], [5.608, 1.892, 16.149], [5.119, 7.738, 22.497], [3.371, 3.778, 22.114], [6.994, 0.235, 17.792], [5.122, 1.115, 21.011], [9.263, 2.314, 13.429], [0.994, 3.566, 12.05], [2.767, 8.805, 18.03], [3.369, 2.527, 20.528], [9.654, 2.913, 15.289], [0.315, 9.53, 17.6], [1.624, 4.926, 22.548], [3.37, 0.0, 20.726], [8.62, 6.372, 21.029], [1.619, 2.486, 22.482], [5.029, 7.394, 15.049], [3.216, 8.48, 14.931], [8.62, 10.182, 22.545], [10.371, 5.256, 20.736], [6.81, 8.941, 18.682], [10.369, 9.035, 22.124], [2.011, 10.497, 17.239], [3.646, 5.177, 16.428], [5.12, 2.484, 22.483], [10.363, 2.531, 20.53], [8.524, 5.348, 17.077], [5.121, 4.925, 22.547], [10.229, 7.794, 18.48], [10.361, 7.782, 20.542], [8.618, 7.739, 22.503], [1.535, 9.882, 15.276], [6.869, 2.529, 20.529], [1.879, 3.92, 18.469], [8.62, 1.119, 21.014], [6.817, 2.255, 18.208], [5.122, 6.367, 21.025], [6.872, 3.778, 22.117], [9.243, 9.509, 15.465], [8.773, 9.222, 18.771], [8.298, 3.755, 18.187], [9.008, 0.108, 17.199], [3.37, 9.034, 22.12], [6.872, 5.254, 20.733], [1.621, 10.181, 22.542], [0.041, 2.754, 18.429], [5.119, 10.181, 22.543], [1.618, 7.739, 22.495], [8.622, 4.927, 22.549], [4.159, 5.482, 14.349], [3.587, 2.832, 18.429], [6.87, 9.033, 22.123], [0.053, 1.505, 16.812], [1.62, 6.368, 21.025], [6.871, 0.001, 20.729], [3.368, 7.779, 20.54], [8.595, 6.554, 18.884], [0.728, 5.201, 14.173], [6.844, 1.8, 15.238], [10.149, 6.608, 16.867], [4.04, 1.245, 14.025], [1.252, 0.92, 14.107], [1.202, 6.719, 14.379], [8.993, 8.137, 14.748], [8.11, 1.812, 16.148], [0.228, 9.064, 15.118], [10.329, 4.728, 11.231], [6.707, 8.306, 16.868], [9.23, 5.841, 13.825], [9.794, 6.138, 11.642], [4.98, 5.376, 17.476], [2.829, 6.788, 13.706]]}, "structure_after_r2SCAN": {"cell_angstrom": [10.5, 10.5, 28.0], "elements": "O Si Si Si O O O Si O O O Si Si O Si O Si Si Si O Si O O Si O O O Si Si O O O O O Si O O Si O O Si O O O O Si O O Si O O O O Si O Si O O O Si Si O O Si O O O O O O O O O O O O O O O Hf O O O Hf O O O Hf O O Hf O Hf O O O O Hf O O O Hf O O Hf O O Hf Hf Hf O O O Hf O Hf O O O O O Hf Hf Hf Hf O O O Hf Hf O O Hf O O O Hf Hf Hf O Hf O O O O Be O O Li Be Be O Be Be O Li O Be O", "tags": "001111000001101110010001101001100011101001111100110101001111100011011110122121111112121212212111211222211221211221212212121221111222122211212221111111111111111", "positions_angstrom": [[3.377, 3.662, 6.128], [4.443, 4.417, 7.112], [7.142, 6.518, 9.277], [3.514, 0.298, 12.575], [7.754, 7.102, 14.456], [2.869, 2.597, 10.335], [4.053, 10.207, 8.577], [3.452, 9.07, 7.574], [10.32, 10.194, 5.942], [0.429, 7.787, 7.225], [9.6, 4.135, 7.439], [3.84, 7.951, 18.731], [5.101, 0.179, 9.772], [0.727, 4.237, 5.484], [4.255, 0.949, 15.499], [3.22, 9.279, 12.953], [9.576, 7.512, 10.76], [1.226, 7.245, 8.573], [0.24, 4.218, 8.558], [4.968, 9.032, 19.047], [5.361, 7.169, 7.056], [0.87, 9.965, 8.396], [9.397, 2.346, 5.451], [6.476, 7.067, 15.449], [0.545, 1.356, 10.322], [4.699, 8.564, 6.67], [7.862, 0.843, 11.571], [9.644, 3.925, 5.852], [10.428, 0.563, 9.072], [4.995, 1.286, 18.744], [9.052, 10.344, 9.484], [4.219, 6.012, 6.989], [7.773, 5.666, 8.084], [6.551, 6.678, 6.064], [1.596, 2.197, 11.187], [8.574, 4.404, 14.996], [10.186, 3.884, 9.995], [0.819, 9.331, 6.896], [1.086, 2.482, 14.523], [2.749, 7.837, 8.411], [1.814, 3.294, 6.331], [8.404, 7.42, 9.649], [2.093, 1.112, 12.315], [3.96, 9.885, 15.9], [5.806, 5.172, 13.072], [1.6, 3.723, 13.656], [6.019, 4.172, 6.719], [0.948, 5.666, 8.669], [8.026, 10.029, 10.672], [6.507, 9.854, 10.002], [9.992, 1.498, 7.818], [10.448, 7.611, 14.083], [1.41, 1.772, 5.92], [4.364, 2.988, 9.854], [2.364, 9.515, 6.446], [7.235, 5.285, 6.574], [3.184, 3.811, 13.54], [5.297, 1.746, 9.384], [0.484, 7.802, 9.967], [7.866, 2.106, 12.565], [6.312, 4.544, 11.672], [4.112, 3.984, 8.637], [5.928, 7.349, 8.584], [10.37, 1.303, 6.237], [6.675, 5.699, 10.587], [6.72, 1.906, 13.644], [1.483, 3.366, 7.929], [8.848, 8.83, 11.545], [4.393, 0.275, 11.24], [7.614, 3.56, 11.828], [5.066, 3.703, 11.093], [8.346, 4.826, 5.458], [1.883, 7.122, 15.734], [3.345, 5.038, 20.516], [10.344, -0.213, 20.513], [8.81, 1.322, 18.646], [6.844, 7.565, 20.326], [5.121, 3.801, 17.951], [3.086, 1.622, 16.456], [1.481, 5.379, 16.818], [4.614, 6.535, 18.394], [1.653, 1.098, 18.655], [6.312, 5.609, 16.242], [10.345, 3.564, 21.902], [1.404, 6.359, 18.603], [8.593, 2.27, 22.273], [10.301, 3.953, 16.86], [1.594, 0.901, 20.796], [5.604, 1.679, 16.012], [5.094, 7.523, 22.281], [3.345, 3.563, 21.898], [6.976, -0.001, 17.578], [5.096, 0.9, 20.796], [9.326, 2.127, 13.278], [1.019, 3.551, 12.062], [2.678, 8.692, 17.938], [3.343, 2.312, 20.312], [9.639, 2.765, 15.146], [0.26, 9.277, 17.272], [1.598, 4.71, 22.332], [3.344, -0.215, 20.51], [8.594, 6.156, 20.813], [1.594, 2.27, 22.266], [5.004, 7.353, 14.817], [3.16, 8.352, 14.671], [8.595, 9.967, 22.33], [10.345, 5.04, 20.52], [6.822, 8.707, 18.47], [10.343, 8.82, 21.908], [1.95, 10.312, 16.991], [3.588, 5.079, 16.198], [5.094, 2.269, 22.268], [10.337, 2.315, 20.314], [8.391, 5.187, 16.87], [5.095, 4.709, 22.331], [10.217, 7.582, 18.247], [10.335, 7.567, 20.327], [8.592, 7.524, 22.288], [1.489, 9.755, 15.018], [6.843, 2.313, 20.313], [1.858, 3.719, 18.178], [8.594, 0.903, 20.798], [6.766, 2.038, 18.0], [5.097, 6.152, 20.809], [6.846, 3.562, 21.901], [9.199, 9.397, 15.181], [8.78, 9.05, 18.589], [7.935, 3.668, 17.943], [8.971, -0.096, 16.972], [3.344, 8.818, 21.905], [6.846, 5.038, 20.518], [1.596, 9.965, 22.326], [0.102, 2.49, 18.246], [5.093, 9.965, 22.327], [1.592, 7.524, 22.28], [8.596, 4.711, 22.334], [4.168, 5.37, 14.2], [3.565, 2.65, 18.227], [6.845, 8.818, 21.907], [0.058, 1.269, 16.62], [1.595, 6.153, 20.81], [6.845, -0.215, 20.513], [3.342, 7.563, 20.324], [8.55, 6.384, 18.67], [0.908, 5.008, 14.396], [6.827, 1.724, 15.086], [10.08, 6.411, 16.636], [4.11, 1.059, 13.895], [0.934, 0.736, 13.808], [1.189, 6.59, 14.289], [8.962, 8.047, 14.432], [8.105, 1.648, 15.963], [0.202, 8.888, 14.976], [10.312, 4.714, 11.216], [6.836, 8.052, 16.652], [8.963, 5.754, 13.656], [9.779, 6.114, 11.62], [4.887, 5.233, 17.232], [2.789, 6.631, 13.539]]}, "run_times": ["melt and quench of 2 cells with the learned potential PET-MAD, 64 runs (159 atoms): 2,230 to 5,603 s each on 4 vCPUs (AMD EPYC, Intel Xeon).", "r²SCAN relaxation, 128 runs (159 atoms): 107 to 1,411 s each on 16 vCPUs (AMD EPYC, Intel Xeon).", "HSE06 single point, 4 runs (159 atoms): 487 to 757 s each on 16 vCPUs (AMD EPYC, Intel Xeon)."]}